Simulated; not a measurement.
{"series": "Guests making the same hops into vacancies of amorphous Ta₃₆Si₁₄N₅₀, in which only the guest changes", "guest": "Bi", "host": "amorphous Ta₃₆Si₁₄N₅₀", "what": "One Bi atom on a site of Ta, hopping into a vacancy of that site's element beside it. A real glass needn't diffuse by vacancies, which can close up, above all when it's warm.", "method": "Plane-wave PAW DFT in our DFT code, in neutral cells at the host's own lattice, with a Gaussian smearing of 0.1 eV and no vibrational terms. r²SCAN relaxed the atoms to about 0.025 eV/Å, and ran climbing-image elastic bands to 0.06, at the one k-point (¼, ¼, ¼) and without the program's default test that a top has only one unstable direction. Its energies are single points with a search for lower electronic states, on a shifted 2×2×2 mesh, with a smooth cutoff centred on 510 eV, and are extrapolated to no smearing. PBEsol and RPBE have the same structures, scaled to the host's volume in that functional, with no relaxation or search of their own, so a very low barrier can come out negative. They start from r²SCAN's state, or for a foreign guest from V to Ni afresh, with a moment on it.", "search": "The learned potential PET-MAD-S 1.6 tried 24 random vacancies, each with up to three of its nearest like atoms. 20 stayed open at both ends of a hop with a barrier, and each took its easiest such hop. r²SCAN ran 12 of them for the host's own atom, and these are among those that it confirmed. So they aren't a fair sample of all its sites, and probably favour that atom over a guest. A guest starts from that atom's band. The potential also relaxed three bowed paths for it, and r²SCAN ran the lowest that went another way, if that was about as low. Other neighbours' hops, and the vacancy's way back round the guest, weren't tried.", "definitions": "The substitution energy is that of exchanging a host atom for the guest, with both elements as reservoirs. It and the binding count from any lower state to which the host relaxed once its atom was put back (host_settled_by_eV). A vacancy's formation energy is against its own element too. The binding is positive where the guest makes the vacancy cheaper to form. The barrier is the path's top over its start. The activation over the host's own atom is the guest's barrier, less that atom's on the same hop and less the binding. An element's reference is its crystal, relaxed in each functional: rhombohedral Bi; body-centred cubic Ta. A rate is (kT/h) exp(−barrier/kT), with that prefactor assumed, for a guest that is already at the start. It ignores the hop back, and so is no rate of diffusion. Neighbours lie within 0.45 Å of the sum of the two covalent radii. Charges and volumes are Bader's, and are null where the program warned of unstable basins at or beside the guest, and for Be, whose charges proved erratic. Moments are Hirshfeld's, and in a host that is otherwise no magnet a small one on the cell alone may be an artefact. atoms_near lists those within 3.6 Å of the guest, by their x, y and z from it in Å. band is at the one k-point, and gives each image's distance of the guest from its start in Å, and its energy in eV. Of the other bands, an unfinished one was usually stopped as too high, so its top is no saddle, and one to no well ends under 0.05 eV below its top. band's_warnings are the program's own codes. estimated_change_at_a_relaxed_volume_eV comes from the pressures and the bulk modulus, and isn't included in any value.", "lab_check": "This sort of host hasn't been checked. In metallic glasses, changes between guests in the main method's mean activation over the host's own atom missed those in measured activation energies of diffusion by 105% of their size.", "known_errors": "Sites differ, and one guest's barriers in one host scatter by a median 60% of their mean. A missed path leaves a barrier too high. Twice as many bowed paths from another seed moved 48 barriers by a mean of 0.000 eV (0.0% of their mean size). Going from the one k-point to the mesh moved 1309 barriers of voids and vacancies by a mean of 0.05 eV (5% of their mean size), and a 3×3×3 mesh then moved 16 voids' barriers by a mean of 0.02 eV (1% of their mean size). VASP's r²SCAN, on the same structures, differed from 23 barriers by a mean of 0.005 eV (0.5% of their mean size). The test of a top's order left 13 voids' barriers unchanged, 12 of them in metallic glasses. Three more, in trial cells of nitrides, gave no comparison, as the repeat found a lower start. No larger cell was tried.", "the_host": {"cells": "3 periodic cells with no surface, chosen from four or five for a low energy and no strong Bragg peak, though so small a cell can be partly ordered or demixed. Learned potentials quenched them from the melt (NEP89, under 1 GPa, at about 500 K/ps; PET-MAD-S 1.6 at about 200 K/ps), with springs to keep hot anions from pairing. The learned PET-MAD-S 1.6 annealed each briefly and kept whichever of 320 or more local disturbances, swaps of unlike atoms among them, lowered it, and r²SCAN relaxed it to about zero stress. Such a glass can still settle further, and a deposited film can be more porous, less pure or crystalline.", "atoms_in_a_cell": {"N": 56, "Si": 16, "Ta": 40}, "in_r²SCAN_without_spin": {"density_g_cm3": 10.23, "one_cell's_rough_bulk_modulus_GPa": 190, "states_at_the_Fermi_level_per_eV_and_atom": 0.2}}, "over_the_hops": {"on_Ta_sites": {"substitution_energy_eV": {"count": 1, "mean": {"r²SCAN": 4.61, "PBEsol": 4.19, "RPBE": 4.28}, "methods'_agreement_beyond_0.05_eV": {"on_each_member's_sign": {"agree": 1, "disagree": 0}}}, "binding_to_the_vacancy_eV": null, "barrier_eV": null, "activation_over_the_host's_own_atom_eV": null}}, "hops": [{"hop": 1, "cell": 2, "between_sites_of": "Ta", "no_barrier": "From both sites the guest relaxed to within 1 Å of one place, so it makes no hop between them.", "no_binding": "The guest's places with and without the vacancy are 1.3 Å apart, so the difference between two sites might count as binding.", "doubts": ["At the start, the guest lies over 1 Å from its place in the hop of the host's own atom.", "Some of these results are doubtful; see the notes after them."], "substitution_energy_eV": {"r²SCAN": 4.61, "PBEsol": 4.19, "RPBE": 4.28}, "barrier_of_the_host's_own_atom_eV": {"r²SCAN": 1.01, "PBEsol": 0.99, "RPBE": 1.01}, "vacancy's_formation_energy_with_no_guest_eV": {"r²SCAN": 2.25, "PBEsol": 2.56, "RPBE": 1.8}, "host_settled_by_eV": {"r²SCAN": 0.41}, "in_r²SCAN": {"with_no_vacancy": {"distance_from_the_site_Å": 0.3, "neighbours": {"N": {"count": 4, "shortest_Å": 2.39, "mean_Å": 2.45}, "Ta": {"count": 8, "shortest_Å": 2.7, "mean_Å": 3.17}}, "charge_e": 0.7, "volume_Å³": 19.3, "moment_μB": 0.0}, "at_the_start": {"neighbours": {"N": {"count": 2, "shortest_Å": 2.31, "mean_Å": 2.36}, "Si": {"count": 1, "shortest_Å": 3.01, "mean_Å": 3.01}, "Ta": {"count": 3, "shortest_Å": 2.88, "mean_Å": 3.12}}, "charge_e": 1.07, "volume_Å³": 21.7, "moment_μB": 0.0, "atoms_near": "N -1.58 1.39 0.96; N 1.52 0.69 1.74; N -1.32 -1.15 -2.05; N -0.76 -2.55 0.85; N 1.99 -1.98 0.29; Ta 2.04 2.01 -0.22; Si 0.59 -2.94 -0.13; N 0.32 3.08 0.02; Ta -3.16 0.67 -0.04; Ta 3.11 -0.45 0.81; Si -1.40 3.03 0.30; N -0.76 1.68 -2.81; N -0.63 -0.07 3.37; Si 0.79 0.84 3.41"}}, "notes_on_the_results": {"doubts": ["The host settled by 0.4 eV around this guest, so its cell is no longer quite the one that other guests met."]}}], "run_times": ["r²SCAN relaxations and elastic bands in our DFT code, for a hop into a vacancy (111 atoms): 35 s on one H200.", "searches for lower electronic states, and single points in r²SCAN, PBEsol and RPBE, in our DFT code, 3 runs (111 to 112 atoms): 42 to 115 s each on one H200.", "a search for paths on the learned potential PET-MAD-S 1.6 (111 atoms): 622 s on 4 vCPUs (AMD EPYC).", "r²SCAN relaxations and elastic bands in our DFT code, for a hop into a vacancy (111 atoms): 29 s on one H100.", "searches for lower electronic states, and single points in r²SCAN, PBEsol and RPBE, in our DFT code, 4 runs (111 to 112 atoms): 40 to 45 s each on one H100.", "r²SCAN relaxations in our DFT code, of a guest on the host's site (112 atoms): 503 s on 8 vCPUs (Intel Xeon).", "r²SCAN relaxation of an element's crystal in our DFT code, 2 runs (1 to 2 atoms): 11 to 18 s each on 8 vCPUs (AMD EPYC).", "PBEsol relaxation of an element's crystal in our DFT code, 2 runs (1 to 2 atoms): 8 to 12 s each on 8 vCPUs (AMD EPYC).", "RPBE relaxation of an element's crystal in our DFT code, 2 runs (1 to 2 atoms): 9 to 13 s each on 8 vCPUs (AMD EPYC)."]}